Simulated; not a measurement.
{"formula": "Tl2Cu(CO3)2", "space_group": "P2_1/c", "property": "electric field gradients and quadrupole couplings", "method": {"name": "r²SCAN+U (U = 3 eV on Cu)", "program": "dft", "known_error": "In our tests on 74 crystals, none a known magnet or with a U, 83 quadrupole couplings lay typically 10% from the measured ones, but small ones can be far off, and in four salts with nearly degenerate d orbitals Fe's Mössbauer splittings were mostly 1.6 to 3 times too large."}, "notes": ["The gradients are for atoms at rest. Vzz is the tensor's principal value of largest size. A coupling is the size of eQVzz/h, for the isotope's tabulated quadrupole moment Q (Stone, IAEA, INDC(NDS)-0833, 2021). A site's number counts its element's sites in the structure's order.", "Spin–orbit coupling is left out, which can move the gradients at and beside Tl. In our tests it moved some heavy elements' by next to nothing, and Bi's in Bi₂Se₃ by over half.", "We haven't compared a gradient at Tl1 and Tl2 with measurement, so the known error doesn't cover it.", "The gradients are those of the magnetic state, whose order, uneven filling of the orbitals or slight distortion can give a site a gradient or an asymmetry that the structure's symmetry forbids. Where it makes a site's atoms differ, the largest is given. An NQR line leaves out the hyperfine field of that order, which would split it.", "The remaining notes are on the crystal's structure and ground state.", "In our tests on ten oxides and oxychlorides of divalent Cu, the gap in r²SCAN with a U missed measured ones by 0.4 eV on average, and was from 1.0 too narrow to 0.4 too wide.", "r²SCAN+U can choose the wrong magnetic order, or give one to a crystal that really has none.", "Where Cu is beyond divalent, the gap and the moments can be false: r²SCAN with a U gave both to LaCuO₃, whose films are paramagnetic metals (Wang et al., arXiv:2504.07369, 2025)."], "caution": "Some of these results are doubtful; see the notes after them.", "values": {"sites": {"Tl1": {"Vzz_1e21_V_per_m2": -14.5, "asymmetry": 0.95}, "Tl2": {"Vzz_1e21_V_per_m2": 13.4, "asymmetry": 0.33}, "Cu": {"Vzz_1e21_V_per_m2": -15.2, "asymmetry": 0.05, "Vzz_axis": "at 85° to its shortest bond (to O)", "isotope": "63Cu", "quadrupole_coupling_size_MHz": 81.0, "highest_NQR_line_MHz": 40.5}, "C1": {"Vzz_1e21_V_per_m2": 2.72, "asymmetry": 0.36}, "C2": {"Vzz_1e21_V_per_m2": 2.69, "asymmetry": 0.33}, "O1": {"Vzz_1e21_V_per_m2": 10.9, "asymmetry": 0.89, "isotope": "17O", "quadrupole_coupling_size_MHz": 6.77, "highest_NQR_line_MHz": 1.82}, "O2": {"Vzz_1e21_V_per_m2": 12.1, "asymmetry": 0.41, "isotope": "17O", "quadrupole_coupling_size_MHz": 7.52, "highest_NQR_line_MHz": 2.19}, "O3": {"Vzz_1e21_V_per_m2": 12.1, "asymmetry": 0.42, "isotope": "17O", "quadrupole_coupling_size_MHz": 7.5, "highest_NQR_line_MHz": 2.18}, "O4": {"Vzz_1e21_V_per_m2": 11.3, "asymmetry": 0.91, "isotope": "17O", "quadrupole_coupling_size_MHz": 6.99, "highest_NQR_line_MHz": 1.88}, "O5": {"Vzz_1e21_V_per_m2": 11.8, "asymmetry": 0.49, "isotope": "17O", "quadrupole_coupling_size_MHz": 7.29, "highest_NQR_line_MHz": 2.1}, "O6": {"Vzz_1e21_V_per_m2": 11.7, "asymmetry": 0.41, "isotope": "17O", "quadrupole_coupling_size_MHz": 7.27, "highest_NQR_line_MHz": 2.12}}}, "structure": {"cell": {"a": 7.557, "b": 9.831, "c": 9.152, "beta": 111.19}, "sites": [["Tl", "4e", 0.1177, 0.2051, 0.0157], ["Tl", "4e", 0.2649, 0.6092, 0.353], ["Cu", "4e", 0.4607, 0.1084, 0.4213], ["C", "4e", 0.1387, 0.5488, 0.9075], ["C", "4e", 0.4784, 0.1177, 0.7491], ["O", "4e", 0.033, 0.0864, 0.65], ["O", "4e", 0.1891, 0.0664, 0.3635], ["O", "4e", 0.2622, 0.6262, 0.0086], ["O", "4e", 0.4382, 0.1727, 0.8584], ["O", "4e", 0.4592, 0.1861, 0.6231], ["O", "4e", 0.4627, 0.0072, 0.2357]], "relaxed_in": "r²SCAN+U (U = 3 eV on Cu)", "starting_structure": "a measured one from the Crystallography Open Database"}, "ground_state": {"method": "r²SCAN+U", "program": "dft", "energy_above_hull_meV_per_atom": 0, "magnetic_order": "antiferromagnetic"}, "notes_on_the_results": {"notes": ["Among the atoms of Cu, Vzz lies along 2 different directions.", "By Löwdin's projections, Cu's d orbitals hold 9.28 electrons, and dxy + dx²−y² − (dxz + dyz)/2 − dz² is −0.62, with z along the axis of Vzz. These counts move charge from anions to cations, so they compare only between sites with like neighbours, and to about 0.03 electron. A positive imbalance makes Vzz more positive, but uneven p orbitals, which aren't counted, often outweigh it.", "Where the asymmetry is near 1, Vzz's sign and axis say little.", "The remaining notes are on the crystal's structure and ground state.", "The electrons with a U may settle in several states, and this is the lowest that a search found in this cell."]}, "run_times": {"this_property": ["r²SCAN+U single point with electric field gradients (44 atoms, 72 k-points, spin-polarised): 2.0 min on 16 vCPUs (AMD EPYC).", "r²SCAN+U single point (44 atoms, 72 k-points, spin-polarised): 2.6 min on 16 vCPUs (AMD EPYC).", "Together these used 75 vCPU-minutes."]}}